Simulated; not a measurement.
{"film": "amorphous TeO₂", "guest": "Cd", "charge": "+2", "method": "Plane-wave PAW DFT in our DFT code, at Γ, in fixed periodic cells with one added atom of the guest. Many starts were proposed by a learned potential, and r²SCAN found every structure here, with a cutoff of 330 eV, coarse grids and a held total spin. Energies are single points at those structures, with a free spin and the program's search for lower electronic states, in r²SCAN, r²SCAN+rVV10 and PBEsol at 570 eV, and in HSE06 and DD-PBE0 at 510 eV. (The cutoffs are smooth, and the program's warnings quote their upper ends, 10% higher.) Another method may prefer another site, spin or path than r²SCAN's. DD-PBE0 is PBE0 with 1/ε∞ of exact exchange, here 0.22. A full shell with a wide gap was tested for a magnetic state only in r²SCAN. There is no spin–orbit coupling, and no thermal or zero-point term. A cell's highest filled and lowest empty Kohn–Sham levels are given where they lie at the guest, shifted for its images, which can put them outside the gap.", "cells": "The film is modelled by 6 periodic cells, with no surface, which were chosen from 8 for a low energy and a wide gap. First the learned potential PET-MAD-S 1.6 quenched them from the melt at a median rate of about 50 K/ps, with springs to keep hot anions from pairing. r²SCAN, in an earlier build of our DFT code, then aged each by keeping whichever of over 100 local disturbances lowered it, and r²SCAN+rVV10 relaxed it to zero stress. This record uses 2 of them.", "check_against_measurements": "This film and charge haven't been checked. In the method's main check, which it missed, singly charged ions' barriers in SiO₂ and As₂Se₃ were about a quarter too low. Six looser comparisons were from 56% too low to 31% too high, and four disputed or doubtful measurements were missed by factors of 2 to 9.", "known_errors": "Cells' barriers scatter by a median 21% of their mean. A missed chain leaves a barrier too high, and a missed site too low. Searched twice as hard from another seed, 11 barriers under 2.8 eV moved by a mean of 7% (37% at worst). Higher ones are usually too high: 11 moved by a mean of 12% (39% at worst), mostly downwards. The RPA, at r²SCAN's structures, differed from 113 full shells' barriers by a mean of 4%, and VASP's r²SCAN from 14 barriers by 1%. In cells four times as large, 9 barriers at charge +1 moved by a mean of 1.4%, and 3 other saddles weren't found again. Real films have rarer and deeper traps, and other defects, than a few small cells do.", "film_alone": {"atoms_in_a_cell": {"O": 68, "Te": 34}, "density_g_per_cm3": 5.61, "r²SCAN_permittivity_at_Γ_as_a_median_of_three_cells": {"static": 24.56, "optical": 4.49}, "gap_at_Γ_eV": {"r²SCAN": 3.12, "r²SCAN+rVV10": 3.09, "PBEsol": 2.74, "HSE06": 3.91, "DD-PBE0": 4.42}}, "definitions": "A cell's barrier is the highest top on the lowest chain of hops found that takes the guest from its lowest site to a site at least 10 Å away, and counts from the lowest site. The search, in r²SCAN, pulled the guest from the low sites in many directions, ran elastic bands between some of them, converged the saddles that mattered, and relaxed to both sides of each. The other methods were run only at the first site and r²SCAN's one or two highest tops, so they can miss their own highest. It's that atom's own barrier, with no field and no other defect. The charge is the whole cell's, and the barrier has no correction for its images. The film's strain energy is that of its atoms as they stand, with the guest taken away, over the untouched film. Its lasting change compares the last site with the first, each emptied and relaxed. Two of the film's atoms count as bonded up to 0.33 Å over their covalent radii's sum, unless both are Si, Ge, B or P and they share two or more N, O or C neighbours. A bond is listed as broken or made only if their distance also changes by over 0.5 Å, and a metal's contacts with metals, Si or Ge aren't listed.", "this_charge's_mean_energy_over_the_stablest_at_mid-gap_eV": {"r²SCAN": 0.0, "HSE06": 0.0}, "mean_barrier_eV": {"r²SCAN": 1.62, "r²SCAN+rVV10": 1.62, "PBEsol": 1.68, "HSE06": 1.66, "DD-PBE0": 1.67}, "methods_spread_percent_of_r²SCAN's": 4, "methods_agree_on_the_cells'_order": false, "rates": {"about": "log₁₀ of the rate a second of such a move, from each method's mean barrier, with an assumed prefactor of 10¹³ a second, no field, and the film and the charge unchanged. An error of 0.2 eV is 1.5 powers of ten at 400 °C.", "100 °C": {"r²SCAN": -8.9, "r²SCAN+rVV10": -8.9, "PBEsol": -9.7, "HSE06": -9.4, "DD-PBE0": -9.6, "r²SCAN's_slowest_and_fastest_cells": [-9.7, -8.1]}, "400 °C": {"r²SCAN": 0.9, "r²SCAN+rVV10": 0.9, "PBEsol": 0.4, "HSE06": 0.6, "DD-PBE0": 0.5, "r²SCAN's_slowest_and_fastest_cells": [0.4, 1.3]}}, "by_cell": {"cell 1": {"search": "141 pulls and 15 bands met 43 sites and 8 converged saddles, in 4,660 force calls, of which the last 3,680 gained little or nothing.", "barrier_eV": {"r²SCAN": 1.68, "r²SCAN+rVV10": 1.7, "PBEsol": 1.36, "HSE06": 1.52, "DD-PBE0": 1.55}, "r²SCAN": {"lowest_site": {"film's_bonds_changed": "none", "neighbours_Å": "O 2.23, O 2.28, O 2.31, O 2.33, O 2.40, O 2.43, Te 3.01", "guest's_Bader_charge_e": 1.35, "cell's_moment_μB": 0, "film's_strain_energy_eV": 1.76, "atoms_within_3.6_Å_of_the_guest_xyz": "O -1.40 1.57 -0.75; O -0.91 -1.29 -1.64; O -1.48 -0.87 1.54; O 0.80 -2.15 0.37; O 1.62 0.61 1.66; O 1.43 1.86 -0.64; Te 2.47 -1.15 -1.29; Te -1.82 2.41 0.88; O 0.71 0.17 -3.28; Te 0.57 0.20 3.49; Te 0.09 -3.04 1.81; Te 2.51 2.25 1.15"}, "highest_top": {"distance_from_the_lowest_site_Å": 9.1, "film's_bonds_changed_since_then": {"made": {"Te–O": 1}}, "neighbours_Å": "O 2.17, O 2.17, O 2.20, O 2.25, Te 2.89", "guest's_Bader_charge_e": 1.3, "cell's_moment_μB": 0, "film's_strain_energy_eV": 2.79, "atoms_within_3.6_Å_of_the_guest_xyz": "O 1.07 1.17 1.48; O -0.23 -1.11 1.85; O -0.37 0.42 -2.13; O -1.80 -1.25 -0.48; O -2.50 1.26 -0.70; Te 1.68 1.68 -1.65; Te -2.18 -0.19 -2.00; O 2.43 -1.07 1.37; Te 1.37 -0.55 2.89; O 0.11 3.30 0.33; O 1.01 -2.72 -1.75; Te -1.01 -3.06 1.10; Te -2.40 -0.28 2.53"}, "hops": [{"top_eV": 1.52, "neighbours_at_the_top_Å": "O 2.04, O 2.06, O 2.46, O 2.64, Te 2.89", "next_site_eV": 0.49, "neighbours_there_Å": "O 2.12, O 2.12, O 2.16, O 2.44, O 2.61, O 2.65", "guest_moves_Å": 3.8, "film's_largest_move_Å": 0.5}, {"top_eV": 1.38, "neighbours_at_the_top_Å": "O 2.16, O 2.36, O 2.39, O 2.47, O 2.57, Te 2.89", "next_site_eV": 0.79, "neighbours_there_Å": "O 2.14, O 2.25, O 2.28, O 2.31, O 2.46, Te 2.85", "guest_moves_Å": 3.9, "film's_largest_move_Å": 1.0, "lesser_sites_passed": 1}, {"top_eV": 1.68, "neighbours_at_the_top_Å": "O 2.17, O 2.17, O 2.20, O 2.25, Te 2.89", "next_site_eV": 0.9, "neighbours_there_Å": "O 2.18, O 2.21, O 2.22, O 2.35, O 2.47, Te 3.34", "guest_moves_Å": 4.3, "film's_largest_move_Å": 1.6, "lesser_sites_passed": 1}], "film's_bonds_changed_at_the_end": {"broken": {"Te–O": 1}, "made": {"Te–O": 1}}, "lasting_change_in_the_film_eV": 0.0}}, "cell 2": {"search": "3 paths that a learned potential proposed, 528 pulls (53 of them drawing together atoms of the film that had lost a bond) and 14 bands met 169 sites and 39 converged saddles, in 19,269 force calls, of which the last 3,819 gained little or nothing. It had gone on from a lower site that was found after it first ended.", "barrier_eV": {"r²SCAN": 1.56, "r²SCAN+rVV10": 1.53, "PBEsol": 2.0, "HSE06": 1.79, "DD-PBE0": 1.8}, "r²SCAN": {"lowest_site": {"film's_bonds_changed": {"broken": {"Te–O": 6}, "made": {"Te–O": 5}}, "neighbours_Å": "O 2.20, O 2.27, O 2.33, O 2.36, O 2.37, O 2.38", "guest's_Bader_charge_e": 1.38, "cell's_moment_μB": 0, "film's_strain_energy_eV": 2.81, "atoms_within_3.6_Å_of_the_guest_xyz": "O -1.62 1.16 0.93; O -0.23 -1.93 1.17; O -0.90 1.29 -1.71; O 0.17 -1.45 -1.85; O 2.14 -1.01 -0.15; O 1.75 1.61 0.08; O 1.14 -0.54 2.86; Te 1.56 -2.21 2.10; Te 2.02 -1.81 -2.09; Te 3.36 0.70 -0.10; Te 0.28 2.66 -2.23; Te -2.56 2.44 -0.09"}, "highest_top": {"distance_from_the_lowest_site_Å": 6.8, "film's_bonds_changed_since_then": {"broken": {"Te–O": 6}, "made": {"Te–O": 5}}, "neighbours_Å": "O 2.23, O 2.26, O 2.26, O 2.30, O 2.36, Te 3.01", "guest's_Bader_charge_e": 1.32, "cell's_moment_μB": 0, "film's_strain_energy_eV": 2.42, "atoms_within_3.6_Å_of_the_guest_xyz": "O 1.56 0.36 1.54; O -0.39 2.15 -0.57; O -0.10 0.06 -2.26; O -0.98 0.01 2.08; O 1.71 -1.62 -0.15; Te -1.94 -2.31 0.01; Te 0.99 3.04 0.29; O -3.07 -0.83 0.64; Te -2.03 1.05 -2.41; Te 3.30 -0.55 0.38; Te 0.95 0.26 3.33; O 0.15 -2.62 -2.34"}, "hops": [{"top_eV": 1.25, "neighbours_at_the_top_Å": "O 2.28, O 2.35, O 2.35, O 2.35, O 2.36, O 2.64", "next_site_eV": 0.7, "neighbours_there_Å": "O 2.23, O 2.26, O 2.28, O 2.36, O 2.50", "guest_moves_Å": 1.8, "film's_largest_move_Å": 3.0, "lesser_sites_passed": 4}, {"top_eV": 1.4, "neighbours_at_the_top_Å": "O 2.25, O 2.25, O 2.34, O 2.39, O 2.40, O 2.41", "next_site_eV": 1.13, "neighbours_there_Å": "O 2.22, O 2.22, O 2.32, O 2.37, O 2.40, O 2.54", "guest_moves_Å": 0.7, "film's_largest_move_Å": 1.5}, {"top_eV": 1.48, "neighbours_at_the_top_Å": "O 2.15, O 2.15, O 2.29, O 2.31, O 2.40", "next_site_eV": 1.1, "neighbours_there_Å": "O 2.14, O 2.20, O 2.29, O 2.32, O 2.51", "guest_moves_Å": 3.7, "film's_largest_move_Å": 1.4}, {"top_eV": 1.56, "neighbours_at_the_top_Å": "O 2.23, O 2.26, O 2.26, O 2.30, O 2.36, Te 3.01", "next_site_eV": 0.94, "neighbours_there_Å": "O 2.15, O 2.19, O 2.21, O 2.26, O 2.59", "guest_moves_Å": 3.2, "film's_largest_move_Å": 2.0, "lesser_sites_passed": 2}, {"top_eV": 1.3, "top_is": "the highest point of a pull or a band, as no saddle converged", "neighbours_at_the_top_Å": "O 2.13, O 2.22, O 2.23, O 2.28, O 2.62", "next_site_eV": 0.73, "neighbours_there_Å": "O 2.21, O 2.24, O 2.26, O 2.33, O 2.46, O 2.65", "guest_moves_Å": 0.5, "film's_largest_move_Å": 2.0, "lesser_sites_passed": 1}, {"top_eV": 1.24, "neighbours_at_the_top_Å": "O 2.19, O 2.23, O 2.27, O 2.31, O 2.39, O 2.62", "next_site_eV": 1.14, "neighbours_there_Å": "O 2.16, O 2.18, O 2.21, O 2.23, O 2.46", "guest_moves_Å": 1.9, "film's_largest_move_Å": 1.6, "lesser_sites_passed": 1}], "film's_bonds_changed_at_the_end": {"broken": {"Te–O": 5}, "made": {"Te–O": 6}}, "lasting_change_in_the_film_eV": -1.1}}}, "run_times": ["further relaxations at one charge, in r²SCAN at the searches' cutoff, in our DFT code, 2 runs (103 atoms): 62 to 66 s each on one H100.", "a stretch of the search for hops, in r²SCAN at the searches' cutoff, in our DFT code, 4 runs (103 atoms): 321 to 1,200 s each on one H100.", "single points in r²SCAN, with the search for lower states, in our DFT code, 7 runs (102 to 103 atoms): 90 to 573 s each on 8 vCPUs (AMD EPYC 9755).", "single points in r²SCAN, then r²SCAN+rVV10, then PBEsol, with the search for lower states, in our DFT code, 6 runs (103 atoms): 93 to 164 s each on 8 vCPUs (AMD EPYC 9755).", "single points in HSE06, then DD-PBE0, with the search for lower states, in our DFT code, 6 runs (103 atoms): 15 to 21 s each on one H100.", "relaxations of the film with the guest taken out, in r²SCAN at the searches' cutoff, in our DFT code, 3 runs (102 atoms): 506 to 623 s each on 4 vCPUs (AMD EPYC 9755).", "searches for saddles and their ends with a learned potential, and not DFT, 2 runs (103 atoms): 310 to 376 s each on one shared H100.", "saddles from proposed paths, in r²SCAN at the searches' cutoff, in our DFT code (103 atoms): 110 s on one H100."]}